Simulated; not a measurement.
{"material": "PtZn on 3C-SiC(001)", "family": "contacts to silicon carbide", "design": {"semiconductor": "3C-SiC", "face": "(001)", "contact": "PtZn"}, "name": "PtZn on 3C-SiC(001)", "semiconductor": "3C-SiC", "semiconductor_face": "(001)", "contact": "PtZn", "contact_structure": "relaxed from COD 1522602", "contact_space_group": "P4/mmm", "spin": "none, so any magnetic order is left out", "terminating_element": null, "segregated_element": null, "method": "Periodic cells of alternating semiconductor and contact, each with two interfaces and its own orientation of the contact, which takes the strain. The learned potential PET-MAD chose each cell's endings and arrangement. Our DFT code then relaxed all but the semiconductor's middle in r²SCAN (PAW, 480 eV). A barrier joins r²SCAN's Fermi level to the bulk's HSE06 band edges through the electrostatic potential in that middle, with spin–orbit coupling in the valence edge. It and the interface energy are means of the cell's two interfaces. The interface energy is against the bulk semiconductor and the strained contact, whose strain energy is the learned potential's, at the chemical potentials given, which are in the middle of any range that is left free, and against the pure element for any added atoms. That with no reservoir has each cell at the potentials that favour it least, of those that the two crystals allow. A relaxation has settled once its forces are under 0.12 eV/Å and the next step promises under 0.03 eV, or once they are under 0.35 eV/Å and two steps have gained under 0.03 eV.", "check_against_measurements": {"summary": "This method failed its comparison with measurements on such contacts. Against 8 published barriers of cleanly laid or reacted contacts on bare 6H-SiC, it was 0.39 eV off (root mean square), and 0.18 eV too high on average. Seven more, on oxygen-covered 3C-SiC, were 0.71 eV too low. Over all 15, the difference between two contacts was 0.51 eV off, which is worse than the 0.41 eV of predicting none, and had the right sign in only 12 of 23 pairs that differ by 0.2 eV or more. Most compounds, and interface energies, are unchecked. The calculated gaps are 0.11 to 0.14 eV under the measured ones in Hara's thesis (Kyoto University). So these values are this method's, and aren't known to be a real contact's.", "properties": {}}, "notes": ["every interface is clean and at 0 K; the search lets the outer 3 to 4 Å of each crystal mix, which for a reactive metal can take up most or all of the contact, as that may be only 11 Å thick", "the search is short and can miss the lowest arrangement, and the barriers have no image lowering or band bending", "the k-mesh is shifted to leave out the zone's centre, so states at a band's very edge aren't sampled; a negative barrier means that the Fermi level lies in the band, and its size is rough", "VASP supplied the band edges' small steps from the k-mesh to the true extrema, and the spin–orbit shift"], "electron_barrier_eV": 0.65, "hole_barrier_eV": 1.58, "hse06_band_gap_eV": 2.22, "interface_energy_J_per_m2": 1.19, "interface_energy_with_no_reservoir_J_per_m2": 2.03, "values_are": "means over the cells", "cells_without_a_result": 0, "barrier_standard_error_eV": 0.16, "barrier_standard_error_is": "from the 0.27 eV by which such a contact's cells usually scatter", "chemical_potentials_against_the_elements_eV": {"Si": -0.36, "C": -0.36, "Pt": -0.63, "Zn": -0.63}, "cells": [{"contact_face": "(001)", "contact_strains_percent": [1.7, 1.7], "area_angstrom2": 75.8, "formula": "C72Pt43Si80Zn36", "electron_barrier_eV": 0.59, "hole_barrier_eV": 1.63, "interface_energy_J_per_m2": 1.38, "k_mesh": [4, 4, 1], "largest_force_eV_per_angstrom": 0.083, "relaxation_settled": true, "thickest_mixed_layer_angstrom": 0.0, "contact_atoms": 79, "contact_atoms_over_3.6_angstrom_from_the_semiconductors": 59, "structure_from_the_learned_potential": {"lattice_angstrom": [[6.157, 6.157, 0.0], [-6.157, 6.157, 0.0], [0.832, 4.916, 36.819]], "species": ["Zn", "Zn", "Zn", "Zn", "Zn", "Zn", "Zn", "Zn", "Zn", "Pt", "Pt", "Pt", "Pt", "Pt", "Pt", "Pt", "Pt", "Si", "Si", "Si", "Si", "Si", "Si", "Si", "Si", "C", "C", "C", "C", "C", "C", "C", "C", "Si", "Si", "Si", "Si", "Si", "Si", "Si", "Si", "C", "C", "C", "C", "C", "C", "C", "C", "Si", "Si", "Si", "Si", "Si", "Si", "Si", "Si", "C", "C", "C", "C", "C", "C", "C", "C", "Si", "Si", "Si", "Si", "Si", "Si", "Si", "Si", "C", "C", "C", "C", "C", "C", "C", "C", "Si", "Si", "Si", "Si", "Si", "Si", "Si", "Si", "C", "C", "C", "C", "C", "C", "C", "C", "Si", "Si", "Si", "Si", "Si", "Si", "Si", "Si", "C", "C", "C", "C", "C", "C", "C", "C", "Si", "Si", "Si", "Si", "Si", "Si", "Si", "Si", "C", "C", "C", "C", "C", "C", "C", "C", "Si", "Si", "Si", "Si", "Si", "Si", "Si", "Si", "C", "C", "C", "C", "C", "C", "C", "C", "Si", "Si", "Si", "Si", "Si", "Si", "Si", "Si", "C", "C", "C", "C", "C", "C", "C", "C", "Si", "Si", "Si", "Si", "Si", "Si", "Si", "Si", "Pt", "Pt", "Pt", "Pt", "Pt", "Pt", "Pt", "Pt", "Zn", "Zn", "Zn", "Zn", "Zn", "Zn", "Zn", "Zn", "Zn", "Pt", "Pt", "Pt", "Pt", "Pt", "Pt", "Pt", "Pt", "Pt", "Zn", "Zn", "Zn", "Zn", "Zn", "Zn", "Zn", "Zn", "Zn", "Pt", "Pt", "Pt", "Pt", "Pt", "Pt", "Pt", "Pt", "Pt", "Zn", "Zn", "Zn", "Zn", "Zn", "Zn", "Zn", "Zn", "Zn", "Pt", "Pt", "Pt", "Pt", "Pt", "Pt", "Pt", "Pt", "Pt"], "cartesian_positions_angstrom": [[-1.345, 4.161, -14.024], [-1.347, 8.173, -14.023], [4.802, 6.168, -13.97], [0.805, 10.234, -13.896], [0.804, 2.104, -13.895], [-3.358, 6.167, -13.884], [2.689, 4.088, -13.873], [2.69, 8.246, -13.87], [0.63, 6.167, -13.87], [-1.297, 10.303, -12.425], [-1.296, 2.032, -12.421], [2.699, 6.166, -12.289], [-5.46, 6.166, -12.197], [-3.17, 8.108, -12.153], [-3.168, 4.221, -12.153], [0.402, 4.247, -12.092], [0.4, 8.088, -12.09], [-1.443, 7.774, -10.509], [-1.443, 4.55, -10.508], [-4.579, 7.65, -10.38], [-4.579, 4.673, -10.38], [1.794, 4.652, -10.272], [1.793, 7.672, -10.272], [4.232, 4.623, -10.255], [4.231, 7.698, -10.256], [-1.505, 6.162, -9.417], [1.518, 3.029, -9.266], [1.519, 9.295, -9.266], [-1.55, 3.11, -9.259], [-1.549, 9.212, -9.258], [4.62, 6.161, -9.243], [-4.587, 6.162, -9.232], [1.534, 6.162, -9.182], [-3.021, 6.161, -8.208], [-0.018, 6.161, -8.197], [-0.015, 3.074, -8.183], [-0.015, 9.248, -8.182], [-6.156, 6.161, -8.17], [-3.084, 3.126, -8.165], [-3.083, 9.196, -8.166], [3.075, 6.162, -8.115], [-0.014, 4.62, -7.095], [-0.014, 7.701, -7.094], [-0.002, 1.541, -7.084], [-0.002, 10.781, -7.084], [-3.063, 4.647, -7.082], [-3.064, 7.674, -7.082], [3.077, 4.596, -7.073], [3.077, 7.726, -7.073], [-4.614, 4.629, -5.995], [1.53, 4.615, -5.995], [-4.614, 7.689, -5.995], [1.53, 7.704, -5.995], [-1.534, 4.624, -5.985], [-1.539, 10.77, -5.986], [-1.534, 7.695, -5.986], [-1.539, 1.549, -5.985], [-1.538, 3.084, -4.897], [-1.536, 6.159, -4.895], [-4.619, 6.158, -4.899], [1.538, 3.075, -4.906], [1.537, 6.159, -4.906], [1.538, 9.243, -4.905], [-1.538, 9.234, -4.897], [4.616, 6.159, -4.903], [0.0, 0.0, -3.81], [0.0, 3.079, -3.81], [-3.079, 3.079, -3.81], [-3.079, 6.157, -3.81], [3.079, 3.079, -3.81], [3.079, 6.157, -3.81], [0.0, 6.157, -3.81], [0.0, 9.236, -3.81], [0.0, 1.539, -2.721], [0.0, 4.618, -2.721], [-3.079, 4.618, -2.721], [-3.079, 7.696, -2.721], [3.079, 4.618, -2.721], [3.079, 7.696, -2.721], [0.0, 7.696, -2.721], [0.0, 10.775, -2.721], [1.539, 10.775, -1.633], [1.539, 1.539, -1.633], [4.618, 7.696, -1.633], [-1.539, 4.618, -1.633], [-1.539, 7.696, -1.633], [4.618, 4.618, -1.633], [1.539, 4.618, -1.633], [1.539, 7.696, -1.633], [-4.618, 6.157, -0.544], [1.539, 3.079, -0.544], [-1.539, 3.079, -0.544], [-1.539, 6.157, -0.544], [-1.539, 9.236, -0.544], [4.618, 6.157, -0.544], [1.539, 6.157, -0.544], [1.539, 9.236, -0.544], [-3.079, 3.079, 0.544], [-3.079, 6.157, 0.544], [0.0, 0.0, 0.544], [0.0, 3.079, 0.544], [0.0, 6.157, 0.544], [0.0, 9.236, 0.544], [3.079, 3.079, 0.544], [3.079, 6.157, 0.544], [-3.079, 4.618, 1.633], [-3.079, 7.696, 1.633], [0.0, 1.539, 1.633], [0.0, 4.618, 1.633], [0.0, 7.696, 1.633], [0.0, 10.775, 1.633], [3.079, 4.618, 1.633], [3.079, 7.696, 1.633], [4.618, 7.696, 2.721], [-1.539, 4.618, 2.721], [-4.618, 4.618, 2.721], [1.539, 1.539, 2.721], [1.539, 4.618, 2.721], [1.539, 7.696, 2.721], [-1.539, 7.696, 2.721], [4.618, 4.618, 2.721], [-1.539, 3.079, 3.81], [-1.539, 6.157, 3.81], [-4.618, 6.157, 3.81], [1.539, 3.079, 3.81], [1.539, 6.157, 3.81], [1.539, 9.236, 3.81], [-1.539, 9.236, 3.81], [4.618, 6.157, 3.81], [0.007, -0.005, 4.902], [-0.005, 3.076, 4.896], [-3.08, 3.073, 4.896], [-3.085, 6.151, 4.903], [3.084, 3.076, 4.896], [3.082, 6.164, 4.903], [-0.003, 6.164, 4.903], [0.002, 9.23, 4.897], [-0.027, 4.618, 5.982], [3.105, 4.618, 5.982], [-3.08, 7.693, 5.992], [-3.104, 4.601, 5.991], [0.026, 10.759, 5.991], [0.002, 1.537, 5.992], [-0.002, 7.707, 6.003], [3.081, 7.708, 6.003], [1.539, 4.62, 7.022], [-1.495, 10.777, 7.074], [-4.617, 7.693, 7.079], [-1.583, 4.619, 7.075], [-1.547, 7.707, 7.092], [-1.53, 1.55, 7.091], [1.54, 7.71, 7.102], [1.54, 10.714, 7.116], [1.54, 6.159, 8.089], [1.539, 3.076, 8.148], [-4.618, 6.123, 8.142], [-1.513, 9.242, 8.166], [-1.565, 3.085, 8.166], [4.669, 6.173, 8.174], [-1.59, 6.172, 8.176], [1.539, 9.195, 8.323], [3.077, 3.459, 9.161], [0.004, 3.458, 9.164], [3.049, 5.896, 9.181], [0.034, 5.898, 9.184], [-3.126, 6.108, 9.288], [0.048, 12.267, 9.288], [-0.071, 9.134, 9.414], [3.152, 9.133, 9.416], [-0.381, 7.294, 10.999], [3.45, 7.29, 11.001], [-0.403, 10.854, 11.062], [-2.68, 4.696, 11.063], [-4.618, 6.986, 11.105], [1.535, 4.99, 11.194], [-0.485, 2.82, 11.326], [-2.597, 8.983, 11.326], [1.537, 7.058, 12.783], [3.618, 4.997, 12.778], [-0.542, 4.994, 12.779], [-4.619, 4.887, 12.8], [-2.528, 6.884, 12.806], [-0.552, 0.724, 12.807], [1.538, 2.884, 12.876], [-2.613, 2.878, 12.935], [-0.467, 9.038, 12.937], [-0.511, 11.09, 14.499], [1.54, 9.029, 14.542], [3.581, 6.968, 14.493], [-2.573, 9.024, 14.487], [-0.499, 6.969, 14.493], [1.542, 4.938, 14.482], [-4.616, 6.974, 14.493], [-2.565, 4.932, 14.491], [-0.503, 2.863, 14.487], [-0.512, 0.826, 16.187], [-4.619, 4.941, 16.192], [-2.545, 2.869, 16.193], [3.585, 4.919, 16.183], [-0.53, 9.028, 16.199], [1.541, 6.962, 16.197], [1.54, 2.881, 16.177], [-2.562, 6.984, 16.18], [-0.502, 4.918, 16.173], [-0.513, 11.085, 17.865], [1.546, 9.028, 17.854], [3.594, 6.976, 17.871], [-2.571, 9.027, 17.862], [-0.511, 6.968, 17.87], [1.538, 4.922, 17.872], [-4.61, 6.984, 17.867], [-2.556, 4.928, 17.846], [-0.504, 2.877, 17.865], [-0.509, 0.837, 19.535], [-4.6, 4.926, 19.526], [-2.554, 2.882, 19.545], [3.583, 4.923, 19.54], [-0.511, 9.017, 19.529], [1.539, 6.98, 19.546], [1.54, 2.874, 19.554], [-2.555, 6.972, 19.55], [-0.519, 4.924, 19.553], [-0.507, 11.083, 21.189], [1.551, 9.043, 21.224], [3.589, 6.976, 21.234], [-2.566, 9.031, 21.237], [-0.501, 6.971, 21.237], [1.548, 4.927, 21.237], [-4.605, 6.965, 21.23], [-2.576, 4.925, 21.24], [-0.502, 2.881, 21.239]]}, "structure_relaxed_in_r2scan": {"lattice_angstrom": [[6.157, 6.157, 0.0], [-6.157, 6.157, 0.0], [0.827, 4.919, 36.792]], "species": ["Zn", "Zn", "Zn", "Zn", "Zn", "Zn", "Zn", "Zn", "Zn", "Pt", "Pt", "Pt", "Pt", "Pt", "Pt", "Pt", "Pt", "Si", "Si", "Si", "Si", "Si", "Si", "Si", "Si", "C", "C", "C", "C", "C", "C", "C", "C", "Si", "Si", "Si", "Si", "Si", "Si", "Si", "Si", "C", "C", "C", "C", "C", "C", "C", "C", "Si", "Si", "Si", "Si", "Si", "Si", "Si", "Si", "C", "C", "C", "C", "C", "C", "C", "C", "Si", "Si", "Si", "Si", "Si", "Si", "Si", "Si", "C", "C", "C", "C", "C", "C", "C", "C", "Si", "Si", "Si", "Si", "Si", "Si", "Si", "Si", "C", "C", "C", "C", "C", "C", "C", "C", "Si", "Si", "Si", "Si", "Si", "Si", "Si", "Si", "C", "C", "C", "C", "C", "C", "C", "C", "Si", "Si", "Si", "Si", "Si", "Si", "Si", "Si", "C", "C", "C", "C", "C", "C", "C", "C", "Si", "Si", "Si", "Si", "Si", "Si", "Si", "Si", "C", "C", "C", "C", "C", "C", "C", "C", "Si", "Si", "Si", "Si", "Si", "Si", "Si", "Si", "C", "C", "C", "C", "C", "C", "C", "C", "Si", "Si", "Si", "Si", "Si", "Si", "Si", "Si", "Pt", "Pt", "Pt", "Pt", "Pt", "Pt", "Pt", "Pt", "Zn", "Zn", "Zn", "Zn", "Zn", "Zn", "Zn", "Zn", "Zn", "Pt", "Pt", "Pt", "Pt", "Pt", "Pt", "Pt", "Pt", "Pt", "Zn", "Zn", "Zn", "Zn", "Zn", "Zn", "Zn", "Zn", "Zn", "Pt", "Pt", "Pt", "Pt", "Pt", "Pt", "Pt", "Pt", "Pt", "Zn", "Zn", "Zn", "Zn", "Zn", "Zn", "Zn", "Zn", "Zn", "Pt", "Pt", "Pt", "Pt", "Pt", "Pt", "Pt", "Pt", "Pt"], "cartesian_positions_angstrom": [[-1.345, 4.154, -14.024], [-1.348, 8.173, -14.03], [4.797, 6.164, -13.944], [0.81, 10.23, -13.87], [0.813, 2.101, -13.863], [-3.372, 6.164, -13.888], [2.673, 4.111, -13.83], [2.677, 8.214, -13.836], [0.663, 6.162, -13.836], [-1.308, 10.29, -12.431], [-1.305, 2.038, -12.428], [2.742, 6.165, -12.172], [-5.45, 6.159, -12.177], [-3.155, 8.109, -12.148], [-3.162, 4.214, -12.152], [0.358, 4.268, -12.074], [0.354, 8.056, -12.07], [-1.461, 7.77, -10.482], [-1.459, 4.546, -10.484], [-4.566, 7.644, -10.377], [-4.57, 4.675, -10.376], [1.772, 4.666, -10.271], [1.774, 7.654, -10.27], [4.261, 4.628, -10.262], [4.257, 7.689, -10.263], [-1.508, 6.158, -9.397], [1.525, 3.031, -9.274], [1.524, 9.288, -9.274], [-1.55, 3.1, -9.25], [-1.549, 9.218, -9.25], [4.621, 6.159, -9.235], [-4.586, 6.159, -9.227], [1.53, 6.16, -9.164], [-3.024, 6.159, -8.196], [-0.02, 6.158, -8.188], [-0.014, 3.071, -8.184], [-0.013, 9.247, -8.184], [-6.155, 6.159, -8.169], [-3.08, 3.124, -8.164], [-3.081, 9.193, -8.164], [3.076, 6.159, -8.115], [-0.013, 4.615, -7.091], [-0.013, 7.702, -7.091], [0.001, 1.539, -7.082], [0.001, 10.778, -7.082], [-3.065, 4.642, -7.075], [-3.065, 7.676, -7.075], [3.076, 4.594, -7.073], [3.076, 7.723, -7.073], [-4.616, 4.628, -5.993], [1.529, 4.614, -5.995], [-4.617, 7.689, -5.993], [1.53, 7.702, -5.995], [-1.534, 4.619, -5.985], [-1.537, 10.768, -5.988], [-1.534, 7.697, -5.985], [-1.537, 1.549, -5.988], [-1.538, 3.082, -4.895], [-1.536, 6.158, -4.896], [-4.619, 6.158, -4.897], [1.538, 3.075, -4.904], [1.538, 6.158, -4.905], [1.538, 9.241, -4.904], [-1.538, 9.234, -4.895], [4.615, 6.158, -4.904], [0.0, 0.0, -3.81], [0.0, 3.079, -3.81], [-3.079, 3.079, -3.81], [-3.079, 6.157, -3.81], [3.079, 3.079, -3.81], [3.079, 6.157, -3.81], [0.0, 6.157, -3.81], [0.0, 9.236, -3.81], [0.0, 1.539, -2.721], [0.0, 4.618, -2.721], [-3.079, 4.618, -2.721], [-3.079, 7.696, -2.721], [3.079, 4.618, -2.721], [3.079, 7.696, -2.721], [0.0, 7.696, -2.721], [0.0, 10.775, -2.721], [1.539, 10.775, -1.633], [1.539, 1.539, -1.633], [4.618, 7.696, -1.633], [-1.539, 4.618, -1.633], [-1.539, 7.696, -1.633], [4.618, 4.618, -1.633], [1.539, 4.618, -1.633], [1.539, 7.696, -1.633], [-4.618, 6.157, -0.544], [1.539, 3.079, -0.544], [-1.539, 3.079, -0.544], [-1.539, 6.157, -0.544], [-1.539, 9.236, -0.544], [4.618, 6.157, -0.544], [1.539, 6.157, -0.544], [1.539, 9.236, -0.544], [-3.079, 3.079, 0.544], [-3.079, 6.157, 0.544], [0.0, 0.0, 0.544], [0.0, 3.079, 0.544], [0.0, 6.157, 0.544], [0.0, 9.236, 0.544], [3.079, 3.079, 0.544], [3.079, 6.157, 0.544], [-3.079, 4.618, 1.633], [-3.079, 7.696, 1.633], [0.0, 1.539, 1.633], [0.0, 4.618, 1.633], [0.0, 7.696, 1.633], [0.0, 10.775, 1.633], [3.079, 4.618, 1.633], [3.079, 7.696, 1.633], [4.618, 7.696, 2.721], [-1.539, 4.618, 2.721], [-4.618, 4.618, 2.721], [1.539, 1.539, 2.721], [1.539, 4.618, 2.721], [1.539, 7.696, 2.721], [-1.539, 7.696, 2.721], [4.618, 4.618, 2.721], [-1.539, 3.079, 3.81], [-1.539, 6.157, 3.81], [-4.618, 6.157, 3.81], [1.539, 3.079, 3.81], [1.539, 6.157, 3.81], [1.539, 9.236, 3.81], [-1.539, 9.236, 3.81], [4.618, 6.157, 3.81], [0.007, -0.003, 4.903], [-0.006, 3.076, 4.899], [-3.078, 3.072, 4.897], [-3.086, 6.154, 4.903], [3.085, 3.076, 4.898], [3.082, 6.166, 4.904], [-0.003, 6.166, 4.904], [0.0, 9.229, 4.897], [-0.024, 4.62, 5.984], [3.103, 4.62, 5.982], [-3.08, 7.694, 5.992], [-3.1, 4.603, 5.987], [0.024, 10.76, 5.986], [0.003, 1.537, 5.992], [-0.002, 7.708, 6.002], [3.083, 7.708, 6.002], [1.54, 4.619, 7.025], [-1.494, 10.775, 7.074], [-4.617, 7.692, 7.081], [-1.583, 4.619, 7.076], [-1.548, 7.709, 7.094], [-1.528, 1.551, 7.095], [1.54, 7.715, 7.102], [1.54, 10.72, 7.11], [1.542, 6.164, 8.074], [1.541, 3.074, 8.144], [-4.616, 6.125, 8.143], [-1.517, 9.245, 8.16], [-1.56, 3.087, 8.161], [4.67, 6.17, 8.183], [-1.589, 6.172, 8.184], [1.54, 9.204, 8.315], [3.071, 3.445, 9.17], [0.01, 3.444, 9.169], [3.036, 5.914, 9.178], [0.048, 5.916, 9.177], [-3.128, 6.108, 9.293], [0.054, 12.261, 9.289], [-0.075, 9.146, 9.399], [3.156, 9.143, 9.402], [-0.374, 7.326, 10.979], [3.447, 7.322, 10.986], [-0.416, 10.852, 11.064], [-2.661, 4.693, 11.064], [-4.617, 6.983, 11.089], [1.527, 4.944, 11.083], [-0.497, 2.84, 11.334], [-2.587, 8.992, 11.335], [1.533, 7.022, 12.745], [3.581, 5.014, 12.734], [-0.504, 5.012, 12.75], [-4.617, 4.903, 12.796], [-2.527, 6.883, 12.792], [-0.549, 0.726, 12.782], [1.534, 2.893, 12.855], [-2.612, 2.877, 12.94], [-0.469, 9.032, 12.936], [-0.532, 11.091, 14.459], [1.538, 9.025, 14.514], [3.58, 6.961, 14.461], [-2.576, 9.03, 14.463], [-0.507, 6.965, 14.473], [1.548, 4.934, 14.466], [-4.616, 6.983, 14.468], [-2.554, 4.931, 14.47], [-0.508, 2.864, 14.472], [-0.514, 0.822, 16.167], [-4.632, 4.94, 16.156], [-2.547, 2.859, 16.179], [3.579, 4.916, 16.173], [-0.532, 9.032, 16.183], [1.541, 6.958, 16.179], [1.54, 2.888, 16.169], [-2.567, 6.995, 16.162], [-0.489, 4.914, 16.157], [-0.518, 11.086, 17.861], [1.544, 9.03, 17.839], [3.59, 6.972, 17.859], [-2.573, 9.03, 17.867], [-0.518, 6.97, 17.852], [1.541, 4.926, 17.899], [-4.611, 6.978, 17.853], [-2.563, 4.93, 17.807], [-0.51, 2.878, 17.854], [-0.519, 0.839, 19.527], [-4.594, 4.921, 19.519], [-2.558, 2.888, 19.539], [3.589, 4.925, 19.557], [-0.513, 9.014, 19.523], [1.537, 6.989, 19.543], [1.534, 2.869, 19.555], [-2.552, 6.961, 19.544], [-0.541, 4.924, 19.542], [-0.505, 11.081, 21.195], [1.552, 9.043, 21.232], [3.581, 6.99, 21.242], [-2.573, 9.016, 21.246], [-0.505, 6.97, 21.24], [1.531, 4.932, 21.241], [-4.606, 6.96, 21.229], [-2.577, 4.927, 21.25], [-0.509, 2.884, 21.241]]}}, {"contact_face": "(100)", "contact_strains_percent": [2.1, -6.4], "area_angstrom2": 56.9, "formula": "C54Pt30Si62Zn24", "electron_barrier_eV": 0.57, "hole_barrier_eV": 1.65, "interface_energy_J_per_m2": 0.91, "k_mesh": [4, 4, 1], "largest_force_eV_per_angstrom": 0.108, "relaxation_settled": true, "thickest_mixed_layer_angstrom": 1.3, "contact_atoms": 54, "contact_atoms_over_3.6_angstrom_from_the_semiconductors": 30, "structure_from_the_learned_potential": {"lattice_angstrom": [[3.079, 6.157, 0.0], [-6.157, 6.157, 0.0], [2.053, 2.591, 36.012]], "species": ["Pt", "Pt", "Pt", "Pt", "Pt", "Pt", "Zn", "Zn", "Zn", "Zn", "Zn", "Zn", "Si", "Pt", "Pt", "Pt", "Pt", "Pt", "Pt", "Si", "Si", "Si", "Si", "Si", "Si", "C", "C", "C", "C", "C", "C", "Si", "Si", "Si", "Si", "Si", "Si", "C", "C", "C", "C", "C", "C", "Si", "Si", "Si", "Si", "Si", "Si", "C", "C", "C", "C", "C", "C", "Si", "Si", "Si", "Si", "Si", "Si", "C", "C", "C", "C", "C", "C", "Si", "Si", "Si", "Si", "Si", "Si", "C", "C", "C", "C", "C", "C", "Si", "Si", "Si", "Si", "Si", "Si", "C", "C", "C", "C", "C", "C", "Si", "Si", "Si", "Si", "Si", "Si", "C", "C", "C", "C", "C", "C", "Si", "Si", "Si", "Si", "Si", "Si", "C", "C", "C", "C", "C", "C", "Si", "Si", "Si", "Si", "Si", "Si", "C", "C", "C", "C", "C", "C", "Si", "Si", "Si", "Si", "Si", "Si", "Pt", "Pt", "Pt", "Pt", "Pt", "Pt", "Si", "Zn", "Zn", "Zn", "Zn", "Zn", "Zn", "Pt", "Pt", "Pt", "Pt", "Pt", "Pt", "Zn", "Zn", "Zn", "Zn", "Zn", "Zn", "Pt", "Pt", "Pt", "Pt", "Pt", "Pt", "Zn", "Zn", "Zn", "Zn", "Zn", "Zn"], "cartesian_positions_angstrom": [[-4.093, 5.524, -15.847], [-1.576, 4.562, -15.696], [-0.435, 0.601, -15.661], [0.881, 3.342, -15.573], [-0.077, 7.483, -15.377], [-2.843, 8.101, -14.971], [-3.085, 10.626, -14.711], [-0.756, 9.625, -14.21], [-1.237, 2.673, -14.058], [-1.524, 6.164, -13.671], [1.314, 6.127, -13.562], [-4.595, 6.27, -13.55], [-4.61, 9.079, -13.356], [-0.055, 4.424, -12.2], [-0.017, 7.9, -12.197], [-2.977, 7.774, -12.124], [-0.041, 1.463, -12.089], [-3.044, 4.682, -12.091], [-3.11, 10.74, -12.114], [-4.581, 7.689, -10.371], [-4.618, 4.622, -10.362], [1.492, 4.615, -10.375], [1.477, 7.714, -10.361], [-1.491, 7.722, -10.343], [-1.519, 4.62, -10.346], [1.531, 3.076, -9.274], [-4.609, 6.163, -9.264], [1.512, 6.158, -9.276], [-1.522, 6.167, -9.26], [-1.528, 9.251, -9.244], [-1.547, 3.083, -9.25], [3.073, 6.161, -8.189], [-3.081, 9.243, -8.177], [-3.071, 6.164, -8.172], [-0.002, 3.076, -8.171], [-3.078, 3.09, -8.152], [-0.001, 6.158, -8.157], [-3.084, 10.782, -7.094], [-3.079, 7.703, -7.089], [-0.004, 1.537, -7.091], [0.002, 4.615, -7.082], [-3.076, 4.63, -7.079], [0.001, 7.7, -7.078], [-4.621, 4.623, -5.992], [1.54, 4.619, -5.988], [-4.619, 7.696, -5.993], [-1.537, 4.62, -5.985], [-1.541, 7.7, -5.988], [1.541, 7.697, -5.987], [-1.539, 3.08, -4.901], [-1.539, 6.16, -4.901], [-1.541, 9.24, -4.903], [-4.619, 6.159, -4.903], [1.539, 3.078, -4.904], [1.539, 6.158, -4.901], [3.079, 6.157, -3.81], [0.0, 3.079, -3.81], [0.0, 6.157, -3.81], [0.0, 9.236, -3.81], [-3.079, 6.157, -3.81], [-3.079, 9.236, -3.81], [0.0, 1.539, -2.721], [0.0, 4.618, -2.721], [0.0, 7.696, -2.721], [-3.079, 4.618, -2.721], [-3.079, 7.696, -2.721], [-3.079, 10.775, -2.721], [-1.539, 10.775, -1.633], [-4.618, 7.696, -1.633], [1.539, 4.618, -1.633], [1.539, 7.696, -1.633], [-1.539, 4.618, -1.633], [-1.539, 7.696, -1.633], [-4.618, 6.157, -0.544], [1.539, 3.079, -0.544], [1.539, 6.157, -0.544], [-1.539, 3.079, -0.544], [-1.539, 6.157, -0.544], [-1.539, 9.236, -0.544], [0.0, 9.236, 0.544], [-3.079, 6.157, 0.544], [-3.079, 9.236, 0.544], [3.079, 6.157, 0.544], [0.0, 3.079, 0.544], [0.0, 6.157, 0.544], [-3.079, 4.618, 1.633], [-3.079, 7.696, 1.633], [-3.079, 10.775, 1.633], [0.0, 1.539, 1.633], [0.0, 4.618, 1.633], [0.0, 7.696, 1.633], [1.539, 7.696, 2.721], [-1.539, 4.618, 2.721], [-1.539, 7.696, 2.721], [-1.539, 10.775, 2.721], [-4.618, 7.696, 2.721], [1.539, 4.618, 2.721], [-1.539, 3.079, 3.81], [-1.539, 6.157, 3.81], [-1.539, 9.236, 3.81], [-4.618, 6.157, 3.81], [1.539, 3.079, 3.81], [1.539, 6.157, 3.81], [3.079, 6.155, 4.9], [-0.004, 3.074, 4.898], [-0.002, 6.152, 4.895], [0.0, 9.234, 4.895], [-3.076, 6.16, 4.895], [-3.074, 9.236, 4.899], [-3.073, 4.621, 5.984], [-0.005, 7.69, 5.986], [-0.007, 4.611, 5.993], [-3.071, 7.699, 5.995], [-3.072, 10.775, 6.001], [-0.004, 1.534, 6.002], [1.532, 4.606, 7.07], [-4.609, 7.699, 7.074], [-4.595, 4.625, 7.078], [1.519, 7.683, 7.079], [-1.548, 4.619, 7.083], [-1.529, 7.687, 7.087], [1.503, 6.128, 8.161], [-1.508, 9.238, 8.163], [-1.57, 3.071, 8.162], [-4.58, 6.176, 8.167], [1.54, 3.076, 8.182], [-1.54, 6.15, 8.197], [3.078, 6.153, 9.173], [-3.045, 9.265, 9.225], [-0.032, 3.052, 9.226], [-3.076, 3.076, 9.325], [-0.014, 6.081, 9.327], [-3.059, 6.211, 9.335], [-2.959, 10.822, 10.958], [-0.129, 1.49, 10.948], [0.06, 7.644, 11.036], [-3.133, 4.646, 11.055], [-2.791, 7.866, 11.092], [-0.277, 4.44, 11.112], [-4.609, 9.224, 11.946], [-4.522, 6.497, 12.489], [1.443, 5.789, 12.517], [-1.525, 6.194, 12.697], [-3.0, 3.045, 13.14], [-2.312, 10.15, 13.263], [-0.629, 2.053, 13.312], [-0.844, 4.318, 14.276], [-4.557, 9.239, 14.313], [-2.099, 7.981, 14.434], [-3.424, 5.237, 14.389], [0.459, 7.041, 14.476], [-6.125, 6.086, 14.54], [-2.536, 10.176, 15.957], [-4.123, 7.19, 15.898], [-0.479, 2.089, 15.908], [1.071, 5.067, 15.972], [-3.043, 3.065, 15.841], [-1.466, 6.049, 16.055], [-4.604, 9.197, 17.414], [-6.123, 6.161, 17.434], [0.584, 7.24, 17.408], [-1.041, 3.966, 17.499], [-2.022, 8.141, 17.358], [-3.569, 5.079, 17.35], [-2.488, 10.256, 18.846], [-4.092, 7.101, 18.811], [-0.431, 1.979, 19.077], [0.956, 5.116, 18.827], [-3.055, 3.141, 18.957], [-1.584, 5.97, 18.953]]}, "structure_relaxed_in_r2scan": {"lattice_angstrom": [[3.079, 6.157, 0.0], [-6.157, 6.157, 0.0], [1.994, 2.584, 35.981]], "species": ["Pt", "Pt", "Pt", "Pt", "Pt", "Pt", "Zn", "Zn", "Zn", "Zn", "Zn", "Zn", "Si", "Pt", "Pt", "Pt", "Pt", "Pt", "Pt", "Si", "Si", "Si", "Si", "Si", "Si", "C", "C", "C", "C", "C", "C", "Si", "Si", "Si", "Si", "Si", "Si", "C", "C", "C", "C", "C", "C", "Si", "Si", "Si", "Si", "Si", "Si", "C", "C", "C", "C", "C", "C", "Si", "Si", "Si", "Si", "Si", "Si", "C", "C", "C", "C", "C", "C", "Si", "Si", "Si", "Si", "Si", "Si", "C", "C", "C", "C", "C", "C", "Si", "Si", "Si", "Si", "Si", "Si", "C", "C", "C", "C", "C", "C", "Si", "Si", "Si", "Si", "Si", "Si", "C", "C", "C", "C", "C", "C", "Si", "Si", "Si", "Si", "Si", "Si", "C", "C", "C", "C", "C", "C", "Si", "Si", "Si", "Si", "Si", "Si", "C", "C", "C", "C", "C", "C", "Si", "Si", "Si", "Si", "Si", "Si", "Pt", "Pt", "Pt", "Pt", "Pt", "Pt", "Si", "Zn", "Zn", "Zn", "Zn", "Zn", "Zn", "Pt", "Pt", "Pt", "Pt", "Pt", "Pt", "Zn", "Zn", "Zn", "Zn", "Zn", "Zn", "Pt", "Pt", "Pt", "Pt", "Pt", "Pt", "Zn", "Zn", "Zn", "Zn", "Zn", "Zn"], "cartesian_positions_angstrom": [[-4.044, 5.501, -15.826], [-1.557, 4.514, -15.736], [-0.386, 0.616, -15.626], [0.872, 3.324, -15.559], [-0.031, 7.485, -15.279], [-2.855, 8.082, -14.944], [-3.099, 10.624, -14.712], [-0.814, 9.604, -14.176], [-1.268, 2.745, -13.963], [-1.541, 6.113, -13.71], [1.397, 6.148, -13.516], [-4.638, 6.289, -13.565], [-4.6, 9.083, -13.353], [-0.012, 4.455, -12.193], [-0.054, 7.833, -12.236], [-2.987, 7.76, -12.128], [-0.007, 1.492, -12.069], [-3.069, 4.69, -12.107], [-3.1, 10.716, -12.128], [-4.564, 7.687, -10.344], [-4.634, 4.617, -10.345], [1.529, 4.615, -10.349], [1.457, 7.707, -10.364], [-1.494, 7.714, -10.327], [-1.52, 4.614, -10.352], [1.539, 3.074, -9.258], [-4.606, 6.157, -9.254], [1.515, 6.159, -9.27], [-1.524, 6.157, -9.259], [-1.526, 9.245, -9.238], [-1.55, 3.08, -9.258], [3.072, 6.163, -8.185], [-3.076, 9.239, -8.168], [-3.069, 6.156, -8.169], [-0.003, 3.072, -8.175], [-3.076, 3.086, -8.156], [-0.001, 6.152, -8.159], [-3.081, 10.782, -7.086], [-3.076, 7.697, -7.08], [-0.004, 1.537, -7.083], [-0.0, 4.611, -7.078], [-3.074, 4.623, -7.072], [0.001, 7.696, -7.074], [-4.619, 4.623, -5.991], [1.54, 4.616, -5.99], [-4.619, 7.696, -5.992], [-1.537, 4.617, -5.985], [-1.539, 7.698, -5.987], [1.54, 7.695, -5.987], [-1.539, 3.077, -4.898], [-1.538, 6.158, -4.898], [-1.54, 9.238, -4.901], [-4.618, 6.159, -4.899], [1.54, 3.077, -4.901], [1.539, 6.155, -4.899], [3.079, 6.157, -3.81], [0.0, 3.079, -3.81], [0.0, 6.157, -3.81], [0.0, 9.236, -3.81], [-3.079, 6.157, -3.81], [-3.079, 9.236, -3.81], [0.0, 1.539, -2.721], [0.0, 4.618, -2.721], [0.0, 7.696, -2.721], [-3.079, 4.618, -2.721], [-3.079, 7.696, -2.721], [-3.079, 10.775, -2.721], [-1.539, 10.775, -1.633], [-4.618, 7.696, -1.633], [1.539, 4.618, -1.633], [1.539, 7.696, -1.633], [-1.539, 4.618, -1.633], [-1.539, 7.696, -1.633], [-4.618, 6.157, -0.544], [1.539, 3.079, -0.544], [1.539, 6.157, -0.544], [-1.539, 3.079, -0.544], [-1.539, 6.157, -0.544], [-1.539, 9.236, -0.544], [0.0, 9.236, 0.544], [-3.079, 6.157, 0.544], [-3.079, 9.236, 0.544], [3.079, 6.157, 0.544], [0.0, 3.079, 0.544], [0.0, 6.157, 0.544], [-3.079, 4.618, 1.633], [-3.079, 7.696, 1.633], [-3.079, 10.775, 1.633], [0.0, 1.539, 1.633], [0.0, 4.618, 1.633], [0.0, 7.696, 1.633], [1.539, 7.696, 2.721], [-1.539, 4.618, 2.721], [-1.539, 7.696, 2.721], [-1.539, 10.775, 2.721], [-4.618, 7.696, 2.721], [1.539, 4.618, 2.721], [-1.539, 3.079, 3.81], [-1.539, 6.157, 3.81], [-1.539, 9.236, 3.81], [-4.618, 6.157, 3.81], [1.539, 3.079, 3.81], [1.539, 6.157, 3.81], [3.079, 6.158, 4.903], [-0.005, 3.076, 4.901], [-0.002, 6.155, 4.898], [-0.001, 9.237, 4.897], [-3.077, 6.163, 4.897], [-3.073, 9.24, 4.901], [-3.076, 4.624, 5.978], [-0.006, 7.695, 5.982], [-0.01, 4.614, 5.989], [-3.07, 7.704, 5.992], [-3.07, 10.779, 5.998], [-0.007, 1.538, 6.001], [1.533, 4.616, 7.066], [-4.609, 7.702, 7.075], [-4.594, 4.628, 7.085], [1.514, 7.693, 7.085], [-1.555, 4.626, 7.084], [-1.527, 7.693, 7.093], [1.503, 6.134, 8.156], [-1.506, 9.241, 8.168], [-1.576, 3.085, 8.161], [-4.582, 6.18, 8.165], [1.542, 3.086, 8.17], [-1.544, 6.156, 8.197], [3.074, 6.169, 9.166], [-3.05, 9.264, 9.216], [-0.031, 3.085, 9.204], [-3.077, 3.091, 9.338], [-0.012, 6.074, 9.311], [-3.068, 6.212, 9.328], [-3.007, 10.825, 10.961], [-0.086, 1.532, 10.932], [0.061, 7.613, 11.039], [-3.134, 4.682, 11.085], [-2.802, 7.894, 11.145], [-0.278, 4.429, 11.176], [-4.613, 9.236, 11.948], [-4.547, 6.47, 12.43], [1.449, 5.841, 12.468], [-1.52, 6.222, 12.662], [-2.92, 3.032, 13.099], [-2.246, 10.081, 13.192], [-0.566, 2.037, 13.301], [-0.785, 4.34, 14.196], [-4.522, 9.224, 14.32], [-2.079, 7.965, 14.44], [-3.39, 5.229, 14.299], [0.494, 7.048, 14.467], [-6.119, 6.021, 14.48], [-2.534, 10.161, 15.951], [-4.128, 7.145, 15.854], [-0.495, 2.043, 15.866], [1.078, 5.048, 15.954], [-3.085, 3.048, 15.826], [-1.465, 6.029, 16.025], [-4.626, 9.146, 17.379], [-6.13, 6.161, 17.406], [0.555, 7.211, 17.395], [-1.054, 3.938, 17.421], [-2.036, 8.128, 17.362], [-3.573, 5.072, 17.296], [-2.472, 10.258, 18.837], [-4.107, 7.07, 18.798], [-0.454, 1.989, 19.072], [0.918, 5.06, 18.762], [-3.037, 3.158, 18.946], [-1.632, 5.907, 18.937]]}}, {"contact_face": "(001)", "contact_strains_percent": [-3.5, -3.5], "area_angstrom2": 37.9, "formula": "C40Pt24Si44Zn20", "electron_barrier_eV": 0.77, "hole_barrier_eV": 1.45, "interface_energy_J_per_m2": 1.27, "rough_electron_barriers_at_the_semiconductors_upper_and_lower_faces_from_the_field_in_its_middle_eV": [0.87, 0.67], "k_mesh": [4, 4, 1], "largest_force_eV_per_angstrom": 0.057, "relaxation_settled": true, "thickest_mixed_layer_angstrom": 0.0, "contact_atoms": 44, "contact_atoms_over_3.6_angstrom_from_the_semiconductors": 35, "structure_from_the_learned_potential": {"lattice_angstrom": [[6.157, 0.0, 0.0], [0.0, 6.157, 0.0], [0.879, 1.304, 40.388]], "species": ["Zn", "Zn", "Zn", "Zn", "Zn", "Pt", "Pt", "Pt", "Pt", "Pt", "Si", "Si", "Si", "Si", "C", "C", "C", "C", "Si", "Si", "Si", "Si", "C", "C", "C", "C", "Si", "Si", "Si", "Si", "C", "C", "C", "C", "Si", "Si", "Si", "Si", "C", "C", "C", "C", "Si", "Si", "Si", "Si", "C", "C", "C", "C", "Si", "Si", "Si", "Si", "C", "C", "C", "C", "Si", "Si", "Si", "Si", "C", "C", "C", "C", "Si", "Si", "Si", "Si", "C", "C", "C", "C", "Si", "Si", "Si", "Si", "C", "C", "C", "C", "Si", "Si", "Si", "Si", "C", "C", "C", "C", "Si", "Si", "Si", "Si", "Pt", "Pt", "Pt", "Pt", "Zn", "Zn", "Zn", "Zn", "Zn", "Pt", "Pt", "Pt", "Pt", "Pt", "Zn", "Zn", "Zn", "Zn", "Zn", "Pt", "Pt", "Pt", "Pt", "Pt", "Zn", "Zn", "Zn", "Zn", "Zn", "Pt", "Pt", "Pt", "Pt", "Pt"], "cartesian_positions_angstrom": [[0.382, 3.894, -14.217], [1.581, 1.451, -14.208], [2.811, 5.207, -14.193], [4.066, 2.647, -14.181], [5.279, 0.285, -14.166], [4.699, 4.532, -12.516], [2.194, 3.33, -12.452], [0.969, 5.719, -12.344], [3.352, 0.918, -12.166], [5.968, 2.012, -12.152], [1.556, 1.536, -10.508], [1.87, 4.627, -10.336], [4.63, 1.534, -10.314], [4.258, 4.626, -10.265], [1.53, 3.058, -9.297], [1.55, 0.041, -9.281], [4.592, 3.066, -9.242], [4.643, 0.01, -9.235], [0.006, 3.077, -8.196], [0.026, 6.158, -8.182], [3.05, 3.064, -8.158], [3.076, 0.029, -8.159], [0.008, 4.615, -7.097], [3.071, 4.624, -7.09], [0.004, 1.543, -7.088], [3.073, 1.546, -7.058], [4.62, 4.62, -6.001], [1.537, 4.619, -5.991], [4.623, 1.543, -5.989], [1.533, 1.542, -5.981], [1.536, -0.001, -4.898], [1.538, 3.083, -4.897], [4.619, 0.0, -4.904], [4.619, 3.084, -4.903], [3.079, 3.079, -3.81], [3.079, 0.0, -3.81], [6.157, 3.079, -3.81], [6.157, 0.0, -3.81], [3.079, 4.618, -2.721], [3.079, 1.539, -2.721], [6.157, 4.618, -2.721], [6.157, 1.539, -2.721], [4.618, 1.539, -1.633], [4.618, 4.618, -1.633], [1.539, 1.539, -1.633], [1.539, 4.618, -1.633], [4.618, 3.079, -0.544], [4.618, 0.0, -0.544], [1.539, 3.079, -0.544], [1.539, 0.0, -0.544], [0.0, 0.0, 0.544], [0.0, 3.079, 0.544], [3.079, 0.0, 0.544], [3.079, 3.079, 0.544], [0.0, 1.539, 1.633], [0.0, 4.618, 1.633], [3.079, 1.539, 1.633], [3.079, 4.618, 1.633], [1.539, 4.618, 2.721], [1.539, 1.539, 2.721], [4.618, 4.618, 2.721], [4.618, 1.539, 2.721], [1.539, 0.0, 3.81], [1.539, 3.079, 3.81], [4.618, 0.0, 3.81], [4.618, 3.079, 3.81], [3.079, 3.077, 4.898], [3.079, -0.002, 4.898], [6.157, 3.076, 4.899], [6.158, -0.002, 4.899], [3.079, 4.616, 5.988], [-0.0, 4.616, 5.99], [3.079, 1.537, 5.99], [6.158, 1.537, 5.992], [4.617, 4.616, 7.077], [1.541, 4.612, 7.076], [1.541, 1.534, 7.08], [4.617, 1.537, 7.08], [1.54, 6.147, 8.171], [4.619, 3.08, 8.172], [1.544, 3.074, 8.172], [4.615, 6.154, 8.173], [0.003, 3.077, 9.256], [-0.0, 6.148, 9.256], [3.082, 3.076, 9.262], [3.077, 6.148, 9.262], [0.0, 1.534, 10.332], [3.079, 1.533, 10.346], [6.158, 4.612, 10.352], [3.079, 4.611, 10.365], [4.625, 1.483, 11.439], [1.536, 1.583, 11.439], [4.623, 4.562, 11.468], [1.539, 4.66, 11.469], [1.602, 0.078, 13.184], [4.54, 2.985, 13.186], [4.797, 6.099, 13.19], [1.347, 3.121, 13.19], [-0.005, 1.538, 15.059], [2.607, 2.778, 15.316], [3.544, 0.298, 15.316], [4.934, 4.142, 15.371], [1.218, 5.098, 15.377], [4.338, 2.15, 17.065], [1.821, 0.925, 17.069], [5.538, 5.885, 17.094], [3.08, 4.616, 17.185], [0.62, 3.346, 17.087], [0.003, 1.542, 18.949], [3.69, 0.333, 18.932], [1.213, 5.233, 18.932], [4.949, 3.996, 18.932], [2.469, 2.747, 18.935], [4.315, 2.154, 20.761], [1.852, 0.92, 20.758], [5.544, 5.848, 20.743], [3.083, 4.618, 20.729], [0.621, 3.385, 20.76], [0.0, 1.528, 22.574], [3.708, 0.3, 22.575], [1.233, 5.234, 22.574], [4.932, 4.016, 22.572], [2.471, 2.777, 22.566], [4.319, 2.159, 24.388], [1.854, 0.923, 24.378], [5.552, 5.85, 24.438], [3.092, 4.62, 24.381], [0.623, 3.378, 24.384]]}, "structure_relaxed_in_r2scan": {"lattice_angstrom": [[6.157, 0.0, 0.0], [0.0, 6.157, 0.0], [0.854, 1.305, 40.395]], "species": ["Zn", "Zn", "Zn", "Zn", "Zn", "Pt", "Pt", "Pt", "Pt", "Pt", "Si", "Si", "Si", "Si", "C", "C", "C", "C", "Si", "Si", "Si", "Si", "C", "C", "C", "C", "Si", "Si", "Si", "Si", "C", "C", "C", "C", "Si", "Si", "Si", "Si", "C", "C", "C", "C", "Si", "Si", "Si", "Si", "C", "C", "C", "C", "Si", "Si", "Si", "Si", "C", "C", "C", "C", "Si", "Si", "Si", "Si", "C", "C", "C", "C", "Si", "Si", "Si", "Si", "C", "C", "C", "C", "Si", "Si", "Si", "Si", "C", "C", "C", "C", "Si", "Si", "Si", "Si", "C", "C", "C", "C", "Si", "Si", "Si", "Si", "Pt", "Pt", "Pt", "Pt", "Zn", "Zn", "Zn", "Zn", "Zn", "Pt", "Pt", "Pt", "Pt", "Pt", "Zn", "Zn", "Zn", "Zn", "Zn", "Pt", "Pt", "Pt", "Pt", "Pt", "Zn", "Zn", "Zn", "Zn", "Zn", "Pt", "Pt", "Pt", "Pt", "Pt"], "cartesian_positions_angstrom": [[0.414, 3.878, -14.198], [1.607, 1.446, -14.204], [2.827, 5.207, -14.174], [4.082, 2.636, -14.17], [5.285, 0.3, -14.155], [4.718, 4.532, -12.516], [2.226, 3.318, -12.419], [0.977, 5.709, -12.325], [3.358, 0.887, -12.167], [5.979, 2.034, -12.165], [1.553, 1.534, -10.505], [1.852, 4.626, -10.317], [4.631, 1.532, -10.323], [4.27, 4.629, -10.27], [1.525, 3.053, -9.296], [1.541, 0.042, -9.281], [4.59, 3.063, -9.255], [4.64, 0.012, -9.243], [-0.001, 3.073, -8.2], [0.021, 6.155, -8.182], [3.05, 3.061, -8.164], [3.074, 0.029, -8.165], [0.006, 4.612, -7.1], [3.071, 4.623, -7.097], [0.0, 1.54, -7.09], [3.072, 1.543, -7.062], [4.619, 4.618, -6.004], [1.536, 4.617, -5.995], [4.623, 1.541, -5.991], [1.53, 1.541, -5.986], [1.536, -0.002, -4.902], [1.538, 3.081, -4.901], [4.619, -0.002, -4.906], [4.619, 3.081, -4.905], [3.079, 3.079, -3.81], [3.079, 0.0, -3.81], [6.157, 3.079, -3.81], [6.157, 0.0, -3.81], [3.079, 4.618, -2.721], [3.079, 1.539, -2.721], [6.157, 4.618, -2.721], [6.157, 1.539, -2.721], [4.618, 1.539, -1.633], [4.618, 4.618, -1.633], [1.539, 1.539, -1.633], [1.539, 4.618, -1.633], [4.618, 3.079, -0.544], [4.618, 0.0, -0.544], [1.539, 3.079, -0.544], [1.539, 0.0, -0.544], [0.0, 0.0, 0.544], [0.0, 3.079, 0.544], [3.079, 0.0, 0.544], [3.079, 3.079, 0.544], [0.0, 1.539, 1.633], [0.0, 4.618, 1.633], [3.079, 1.539, 1.633], [3.079, 4.618, 1.633], [1.539, 4.618, 2.721], [1.539, 1.539, 2.721], [4.618, 4.618, 2.721], [4.618, 1.539, 2.721], [1.539, 0.0, 3.81], [1.539, 3.079, 3.81], [4.618, 0.0, 3.81], [4.618, 3.079, 3.81], [3.079, 3.078, 4.902], [3.079, -0.001, 4.902], [6.157, 3.078, 4.903], [6.157, -0.001, 4.902], [3.079, 4.617, 5.991], [-0.0, 4.617, 5.992], [3.079, 1.538, 5.993], [6.158, 1.538, 5.994], [4.618, 4.618, 7.084], [1.54, 4.614, 7.084], [1.54, 1.535, 7.088], [4.618, 1.54, 7.087], [1.54, 6.149, 8.176], [4.619, 3.082, 8.174], [1.543, 3.076, 8.175], [4.615, 6.156, 8.176], [0.002, 3.08, 9.266], [-0.001, 6.15, 9.266], [3.082, 3.08, 9.269], [3.077, 6.15, 9.27], [0.001, 1.537, 10.342], [3.08, 1.539, 10.35], [6.158, 4.614, 10.363], [3.079, 4.614, 10.371], [4.62, 1.487, 11.439], [1.539, 1.575, 11.445], [4.618, 4.57, 11.476], [1.54, 4.667, 11.475], [1.628, 0.087, 13.221], [4.525, 2.979, 13.217], [4.792, 6.115, 13.215], [1.345, 3.116, 13.214], [-0.001, 1.529, 15.006], [2.65, 2.792, 15.275], [3.502, 0.293, 15.279], [4.949, 4.167, 15.351], [1.215, 5.084, 15.364], [4.343, 2.151, 17.056], [1.822, 0.932, 17.071], [5.532, 5.888, 17.103], [3.082, 4.618, 17.189], [0.629, 3.35, 17.091], [0.002, 1.54, 18.949], [3.687, 0.339, 18.93], [1.207, 5.238, 18.925], [4.956, 3.995, 18.924], [2.476, 2.743, 18.928], [4.314, 2.16, 20.768], [1.849, 0.92, 20.772], [5.539, 5.848, 20.766], [3.085, 4.618, 20.726], [0.625, 3.388, 20.757], [-0.002, 1.539, 22.581], [3.702, 0.301, 22.574], [1.238, 5.227, 22.57], [4.936, 4.005, 22.575], [2.462, 2.778, 22.569], [4.306, 2.151, 24.393], [1.841, 0.912, 24.408], [5.548, 5.852, 24.447], [3.099, 4.624, 24.387], [0.622, 3.388, 24.408]]}}], "notes_on_the_results": {"notes": ["the search could add or remove atoms at the chemical potentials given, as if from a reservoir, and the interface energy includes what that gained; had the two crystals been their only source, with pure elements left over, the same cells would give 2.03 J/m², or less if those elements reacted in turn"]}, "run_times": ["structure search with the learned potential PET-MAD, 3 runs (128 to 231 atoms): 594 to 1,066 s each on 16 vCPUs (AMD EPYC, Intel Xeon).", "r²SCAN relaxation in our DFT code, 3 runs (128 to 231 atoms): 71 to 234 s each on 16 vCPUs (AMD EPYC).", "r²SCAN single point in our DFT code (231 atoms): 2,010 s on 16 vCPUs (AMD EPYC).", "r²SCAN single point in our DFT code, 2 runs (128 to 170 atoms): 172 to 335 s each on 16 vCPUs (AMD EPYC, Intel Xeon)."]}